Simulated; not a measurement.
{"formula": "Tl2PdICl3", "space_group": "Amm2", "property": "refractive index and optical absorption", "method": {"name": "r²SCAN+rVV10 by independent particles, moved to HSE06's gap, without excitons, local fields, phonons or spin–orbit coupling", "program": "dft", "known_error": "In our tests on 54 crystals with direct gaps over 1.2 eV, it missed the refractive index measured below the gap by 3% on average, while Abbe numbers were about a quarter too high, and absorption near the edge was often only half the measured."}, "notes": ["If p, d or f levels of Tl and I form a band edge, spin–orbit coupling mixes them, which can brighten a weak or forbidden transition, though not one that parity forbids, and can shrink the spread between polarisations.", "The onsets share the error of HSE06's gap. We have no test on such crystals, and in our tests on nine compounds of Pd, Pt or Ir without moments, none an oxide, fluoride or chloride, HSE06 missed the measured gap by 0.3 eV on average, either way.", "In our tests on five halides of Tl or Pb, HSE06's gap with the coupling was 0.4 to 1.0 eV narrower than the measured one.", "Coordinates of k are in the reciprocal axes of the conventional cell.", "The remaining notes are on the crystal's structure and ground state.", "With spin–orbit coupling a gap in r²SCAN+rVV10 is usually too narrow, so it needn't be nearer the real one than the gap without."], "caution": "Some of these results are doubtful; see the notes after them.", "values": {"refractive_index_at_long_wavelengths": 2.13, "electronic_permittivity": 4.53, "refractive_index_at_589_nm": 2.25, "refractive_index_at_589_nm_by_polarisation": {"along a": 2.07, "along b": 2.34, "along c": 2.32}, "birefringence_at_long_wavelengths": 0.197, "birefringence_at_589_nm": 0.272, "abbe_number": null, "onset_of_direct_absorption_at_1_per_μm_eV": 2.59, "onset_above_band_gap_eV": 0.96, "onset_of_direct_absorption_at_10_per_μm_eV": 3.41, "direct_absorption_at_589_nm_per_μm": 0.1, "efficiency_of_an_ideal_solar_cell_0.5_μm_thick_by_direct_absorption_percent": 8.2}, "structure": {"cell": {"a": 4.234, "b": 10.806, "c": 9.629}, "sites": [["Tl", "4d", 0, 0.2302, 0], ["Pd", "2b", 0.5, 0, 0.2542], ["I", "2b", 0.5, 0, 0.5237], ["Cl", "2b", 0.5, 0, 0.0085], ["Cl", "4e", 0.5, 0.2139, 0.2528]], "relaxed_in": "r²SCAN+rVV10", "starting_structure": "a calculated one, made by putting other elements into a structure from the Materials Project or the Crystallography Open Database and relaxing it with the learned potential PET-OMat"}, "ground_state": {"method": "r²SCAN+rVV10", "program": "dft", "energy_above_hull_meV_per_atom": 37, "magnetic_order": "none"}, "notes_on_the_results": {"notes": ["Every transition is moved up by 0.94 eV, which makes the least direct gap 2.05 eV, as in HSE06. The band gap in HSE06 is 1.63 eV, and without phonons nothing is absorbed between the two.", "The transition across r²SCAN+rVV10's least direct gap, at the zone-boundary point k = (0, 1, 0), is weak: its Kane energy 2|p|²/m is 0.02 eV, as a mean over polarisations (0.07 along a, 0.00 along b and 0.00 along c). The first transition at that point whose mean Kane energy is 1 eV or more lies 2.27 eV higher.", "Direct absorption that is under 1 per μm, but can still matter in a thick piece, begins at the least direct gap of 2.05 eV.", "Some polarisation reaches 1 per μm at 2.37 eV, and at 3.37 eV all of them do, a spread of 1.00 eV. By axis, it is first reached at 3.37 eV along a, 2.37 eV along b and 2.71 eV along c. In between, the strongest absorption falls back to 1.5 per μm, at 2.54 eV.", "Up to 9 eV, the mean ε₂, smoothed by 0.1 eV, has peaks of 4.0 at 4.4 eV and 7.1 at 6.2 eV.", "Light of 589 nm lies above the direct gap, so the index there is the real part of a complex one, which we haven't tested and which can change fast with the wavelength. The mean index rises by 0.1132 from 656 to 486 nm, for an Abbe number of 11.0, which doesn't count, since the crystal absorbs at or near those wavelengths.", "Sunlight (AM1.5G) offers 24.6 mA/cm² above the band gap of 1.63 eV, of which a film 500 nm thick on a mirror, with no reflection at its front, absorbs 6.9 by direct transitions. With only the radiative loss of a perfect absorber with that gap, a film's efficiency would be 8.2%. With so indirect a gap a real film also absorbs with a phonon's help, as silicon does, and could be far more efficient.", "Spin–orbit coupling, which is left out, narrows the least direct gap by 0.19 eV, and may move the onsets by as much. The absorption at 589 nm could then be much stronger.", "The remaining notes are on the crystal's structure and ground state.", "In our tests on compounds of Rh, Ir, Pd, Pt or Au with oxygen or a halogen, so narrow a gap in r²SCAN+rVV10 was typically 45 to 65% narrower than HSE06's, which may itself be too wide."]}, "run_times": {"this_property": ["HSE06 single point with band energies (7 atoms, 105 k-points, bands at 6 k-points): 35 s on 16 vCPUs (Intel Xeon).", "r²SCAN+rVV10 single point with independent-particle optics (7 atoms, 168 k-points, 84-point k-mesh for the optics, 85 bands, k·p interpolation between the k-points): 81 s on 4 vCPUs (Intel Xeon).", "r²SCAN+rVV10 single point with independent-particle optics (7 atoms, 168 k-points, 1 k-point for the optics, 17 empty bands): 50 s on 4 vCPUs (Intel Xeon).", "Together these used 18 vCPU-minutes."]}}